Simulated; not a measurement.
{"step": "CH3NH2* → CH3* + NH2*", "face": "RuAl(110)", "about": "Part of a network of reactions for the thermal atomic layer deposition of RuAl on itself. The slab was cut from the crystal at rev-vdW-DF2's lattice (a = 2.993 Å), and is 6.3 Å thick, with its lowest 50% of atoms held and Al and Ru outermost. In rev-vdW-DF2 its surface energy is 42% above that of the lowest face that was tried, (100), at chemical potentials midway between those of the film's equilibria with its two neighbouring solids. In rev-vdW-DF2's tests of this slab with Cl, CO and an adatom, a finer k-mesh than the energies' moved an energy of adsorption by up to 0.007 eV (0.4%), a wider cell (where the site was the same) by 0.01 eV (0.6%), and more held layers by 0.05 eV (2.7%), where the percentages are of those energies' mean size. The clean slab has no moment in rev-vdW-DF2, but r²SCAN+rVV10 has a magnetic state that is 1 meV an atom lower, which isn't used.", "method": "Plane-wave PAW DFT in our DFT code. rev-vdW-DF2 made the structures and vibrations, from starts that learned potentials proposed, and r²SCAN+rVV10, optB88-vdW and RPBE are single points on those structures. optB88-vdW is close kin to rev-vdW-DF2, so their agreement shows little, and RPBE has no dispersion, so it binds large fragments too weakly. A star marks what is adsorbed. Each fragment is alone in its cell on a clean face, where a film that grows is crowded and rough. Energies are electronic, with no zero-point energy unless they say so. The slab is Al32Ru32, with its lowest 32 atoms held, in a cell of 1.01 nm² by 22.5 Å, with a dipole correction. Its k-mesh is 2×2 shifted for structures and 3×3 for energies, which are extrapolated from a Gaussian smearing of 0.2 eV. Each energy had a search for lower electronic states. rev-vdW-DF2's also tested for a magnet, and the other methods have spin only where it found one. Wavenumbers are with the slab held still, so by the reduced mass the stretch of a bond to one of its atoms is too low, by up to about half where that atom is much the lighter. Reactants and products are each at their lowest found, and apart, from runs that aren't among those timed here. Free molecules and solids were relaxed in rev-vdW-DF2 too, in cells and meshes of their own, and each method has one cutoff for them and the slab. Atoms count as bonded within 1.22 times the sum of their covalent radii plus 0.1 Å, and hollows of different stacking aren't told apart.", "search": "The learned potential PET-MAD began 18 scans and 40 guesses with the bonds half made, and refined the lowest, which it also tried at 24 other places. Another learned potential climbed from 32 copies of the lowest tops. DFT tried 1 of the lowest paths, and a lower one may exist. Moves between sites and conformers are taken to be faster than the step. One calculator jumped between all these structures, which is the likely cause of any warning on its trajectory's energy.", "known_errors": ["Against 15 barriers of small molecules on Ru, Rh, Ir and NiAl, derived from measurements (three are those of functionals that match molecular beams, one of them RPBE), the mean absolute error was 0.41 eV (46% of the mean size) in rev-vdW-DF2, 0.50 (55%) in r²SCAN+rVV10, 0.35 (39%) in optB88-vdW and 0.16 (18%) in RPBE. On average rev-vdW-DF2 put the 7 from the gas 0.56 eV (77%) too low, the 5 splittings on the surface 0.29 eV (31%) too low and the 3 recombinations 0.28 eV (22%) too high. In rev-vdW-DF2, 29 differences between them of over 0.2 eV (0.87 on average) were 58% off, and 86% had the right sign. So rev-vdW-DF2 missed our pass mark (0.2 eV and 25%, with differences under 50% off and 85% right in sign). RPBE met it. Trends between faces are barely tested. No measured case had a halogen, a precursor or a large ligand, or was on Mo or a silicide.", "A random 162 steps were searched again on PET-MAD alone, about three times as hard and from another seed. In rev-vdW-DF2 its top was over 0.1 eV lower (about 14% of a typical barrier) in 24, and that much higher in 11. Only 10 of the lower ones were converged saddles that lead to the products, and those were at most 0.5 eV lower.", "As a test of the program alone, VASP made r²SCAN+rVV10 single points on the same structures for 1099 steps of smaller fragments without spin. Its barriers differed from our DFT code's by a mean 0.004 eV (0.6% of their mean size), and by at most 0.03."], "outcome": "The top is a saddle that was converged on DFT's forces, with a negative curvature along its mode. DFT relaxations from its two sides gave the structures before and after it. Those could stop at 0.05 eV/Å, so either may be a shelf and no true minimum.", "top_above_the_reactants_eV": {"r²SCAN+rVV10": 2.13, "optB88-vdW": 2.11, "RPBE": 2.29}, "top_above_the_free_molecule_eV": {"r²SCAN+rVV10": 0.77, "optB88-vdW": 0.87, "RPBE": 1.66, "signs": "agree"}, "reaction_energy_eV": {"rev-vdW-DF2": -0.18, "r²SCAN+rVV10": -0.35, "optB88-vdW": -0.08, "RPBE": 0.1, "range": "0.45 eV, 254% of their mean size (0.27 eV without RPBE)", "signs": "differ, but only by RPBE's"}, "rates": {"about": "By transition-state theory, at kT/h over the highest in free energy of the top and the two sides, with no tunnelling, diffusion or count of equivalent paths. Where two fragments meet, a constant is per site, and is to be multiplied by both coverages. The adsorbate's atoms vibrate harmonically on a rigid slab, with imaginary modes and those under 50 cm⁻¹ raised to that, which understates the entropy of what is loosely bound.", "°C": [200, 300, 400], "forward": {"rev-vdW-DF2_zero_point_change_to_the_top_eV": -0.18, "rev-vdW-DF2_prefactor_over_the_top_at_300_°C_per_s": "3.7e+12", "log10_rate_constant_per_s": {"rev-vdW-DF2": [-7.7, -4.1, -1.5], "r²SCAN+rVV10": [-8.3, -4.6, -2.0], "optB88-vdW": [-8.1, -4.4, -1.8], "RPBE": [-10.0, -6.0, -3.2], "range": [2.3, 1.9, 1.7], "range_without_RPBE": [0.6, 0.5, 0.5]}}, "backward": {"rev-vdW-DF2_zero_point_change_to_the_top_eV": 0.01, "rev-vdW-DF2_prefactor_over_the_top_at_300_°C_per_s": "2.9e+13", "log10_rate_constant_per_s": {"rev-vdW-DF2": [-10.7, -6.4, -3.4], "r²SCAN+rVV10": [-13.1, -8.4, -5.1], "optB88-vdW": [-10.0, -5.9, -3.0], "RPBE": [-10.0, -5.9, -3.0], "range": [3.1, 2.5, 2.1], "range_without_RPBE": [3.1, 2.5, 2.1]}}, "from_the_gas": {"about": "Of an ideal gas that is trapped at every collision, and then either leaves or takes this step, on 15 sites a nm².", "collisions_per_site_and_s_at_10_Pa": [14000.0, 13000.0, 12000.0], "log10_chance_per_collision": {"rev-vdW-DF2": [-12.1, -10.5, -9.4], "r²SCAN+rVV10": [-11.4, -10.0, -8.9], "optB88-vdW": [-12.4, -10.8, -9.7], "RPBE": [-20.9, -17.8, -15.6], "range": [9.5, 7.8, 6.7], "range_without_RPBE": [1.0, 0.8, 0.8]}}}, "in_rev-vdW-DF2": {"apart": {"CH3NH2*": "N to 1 Ru", "CH3*": "C to 1 Al and 2 Ru", "NH2*": "N to 2 Ru"}, "along_the_path": {"before": {"eV_against_the_top_on_the_structures_mesh": -2.05, "parting_C1–N5_Å": 1.48, "bonded": "N to 1 Ru"}, "top": {"eV_against_the_top_on_the_structures_mesh": 0.0, "parting_C1–N5_Å": 1.94, "bonded": "C to 1 Ru; N to 1 Al and 1 Ru"}, "after": {"eV_against_the_top_on_the_structures_mesh": -1.74, "parting_C1–N5_Å": 2.89, "bonded": "C to 1 Al and 1 Ru; N to 1 Al and 1 Ru"}}, "at_the_top": {"bonds_to_the_slab_Å": {"C1–Ru(s)": [2.23], "N5–Al(s)": [2.07], "N5–Ru(s)": [2.24]}, "own_bonds_Å": {"C1–H2": 1.14, "C1–H3": 1.09, "C1–H4": 1.09, "N5–H6": 1.03, "N5–H7": 1.03}, "bader_charge_e": -0.34, "bader_charges_e": {"C1": -0.06, "H2": 0.03, "H3": 0.05, "H4": 0.04, "N5": -1.14, "H6": 0.37, "H7": 0.37}, "work_function_eV": {"clean": 4.91, "with_it": 4.08}, "d_band_centre_of_the_bonded_atoms_when_clean_eV": -0.83, "largest_move_of_a_slab_atom_Å": 0.27, "wavenumbers_cm-1": "663i 83 115 168 237 247 372 619 729 805 859 898 1178 1246 1377 1475 2477 3018 3103 3254 3375", "structure_Å": "C1 0.00 0.00 2.46; H2 0.41 -0.90 1.90; H3 -0.89 -0.30 3.01; H4 0.79 0.43 3.09; N5 -0.67 1.68 1.76; H6 -1.62 1.65 2.18; H7 -0.07 2.26 2.35; Ru(s) 0.04 0.19 0.24; Al(s) -0.83 2.69 -0.03"}}, "notes": ["No barrier was sought between the gas and its adsorbed state."], "run_times": ["a search for a fragment's poses with the learned potential PET-MAD (71 atoms): 100 s on 16 vCPUs (Intel Xeon).", "a search for a step's saddles with the learned potential PET-MAD (71 atoms): 1,233 s on 16 vCPUs (AMD EPYC).", "rev-vdW-DF2 search for a saddle and its ends in our DFT code, with the learned potential PET-MAD choosing the steps, 2 runs (71 atoms): 438 to 609 s each on 16 vCPUs (AMD EPYC, Intel Xeon).", "rev-vdW-DF2 relaxation of a slab in our DFT code (64 atoms): 22 s on 16 vCPUs (AMD EPYC).", "rev-vdW-DF2 single point on a slab in our DFT code, with a search for lower electronic states, 3 runs (64 to 71 atoms): 40 to 566 s each on 16 vCPUs (AMD EPYC, Intel Xeon).", "r²SCAN+rVV10 single point on a slab in our DFT code, with a search for lower electronic states, 2 runs (64 to 71 atoms): 60 to 96 s each on 16 vCPUs (AMD EPYC).", "optB88-vdW single point on a slab in our DFT code, with a search for lower electronic states, 2 runs (64 to 71 atoms): 33 to 61 s each on 16 vCPUs (AMD EPYC, Intel Xeon).", "RPBE single point on a slab in our DFT code, with a search for lower electronic states, 2 runs (64 to 71 atoms): 19 to 22 s each on 16 vCPUs (AMD EPYC, Intel Xeon).", "searches for saddles and their ends with a learned potential, and not DFT (71 atoms): 13 s on one shared H100.", "rev-vdW-DF2 force constants of an adsorbate by finite differences in our DFT code, 2 runs (71 atoms): 172 to 199 s each on 16 vCPUs (AMD EPYC)."]}